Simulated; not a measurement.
{"fragment": "SiF2CH3", "formula": "SiCH3F2", "face": "NiSi₂(111)", "about": "Part of a network of reactions for the thermal atomic layer deposition of NiSi2 on itself. The slab was cut from the crystal at rev-vdW-DF2's lattice (a = 5.437 Å), and is 10.9 Å thick, with its lowest 50% of atoms held and Si outermost. In rev-vdW-DF2 it had the lowest surface energy of 18 endings of 9 low-index faces that aren't polar, each in its smallest cell, at chemical potentials midway between those of the film's equilibria with its two neighbouring solids. In rev-vdW-DF2's tests of this slab with Cl, CO and an adatom, a finer k-mesh than the energies' moved an energy of adsorption by up to 0.02 eV (2.5%), a wider cell (where the site was the same) by 0.009 eV (1.1%), and more held layers by 0.01 eV (1.2%), where the percentages are of those energies' mean size.", "method": "Plane-wave PAW DFT. rev-vdW-DF2 made the structures and vibrations, from starts that learned potentials proposed, and r²SCAN+rVV10, optB88-vdW and RPBE are single points on those structures. optB88-vdW is close kin to rev-vdW-DF2, so their agreement shows little, and RPBE has no dispersion, so it binds large fragments too weakly. A star marks what is adsorbed. Each fragment is alone in its cell on a clean face, where a film that grows is crowded and rough. Energies are electronic, with no zero-point energy unless they say so. The slab is Ni36Si72, with its lowest 54 atoms held, in a cell of 1.15 nm² by 27.5 Å, with a dipole correction. Its k-mesh is 2×2 shifted for structures and 3×3 shifted for energies, which are extrapolated from a Gaussian smearing of 0.2 eV. Each energy had a search for lower electronic states. rev-vdW-DF2's also tested for a magnet, and the other methods have spin only where it found one. Free molecules and solids were relaxed in rev-vdW-DF2 too, in cells and meshes of their own, and each method has one cutoff for them and the slab. Atoms count as bonded within 1.22 times the sum of their covalent radii plus 0.1 Å, and hollows of different stacking aren't told apart. Wavenumbers are with the slab held still, so by the reduced mass the stretch of a bond to one of its atoms is too low, by up to about half where that atom is much the lighter.", "search": "The learned potential PET-MAD relaxed 112 starts, which were made by docking it at random sites. It then tried 64 changes to the lowest. Another learned potential relaxed 144 more starts. DFT relaxed 5 of the proposed structures.", "known_errors": ["Against 9 binding energies of H, O and small molecules on Ru, Rh and Ir, derived from measurements, the mean absolute error was 0.33 eV (29% of the mean size) in rev-vdW-DF2, 0.49 (43%) in r²SCAN+rVV10, 0.33 (29%) in optB88-vdW and 0.29 (25%) in RPBE. In rev-vdW-DF2, all of them were too strong. RPBE's error is mostly that of NH₃ and two alkanes, which it binds too weakly or not at all. In rev-vdW-DF2, 7 differences between them of over 0.2 eV (0.61 on average) were 25% off, and 100% had the right sign. So rev-vdW-DF2 missed our pass mark (0.2 eV and 25%, with differences under 50% off and 85% right in sign). Trends between faces are barely tested. No measured case had a halogen, a precursor or a large ligand, or was on Mo or a compound.", "A random 75 early fragments were searched again, about three times as hard and from another seed. In rev-vdW-DF2 that found a state over 0.1 eV lower (3% of a mean formation energy) in 6 of them, by at most 0.8 eV. The larger ones among them had had about 50 to 65 starts on PET-MAD, where later ones have 112."], "first_starts_that_became_something_else_on_PET-MAD": {"SiFCH3* + F*": 15, "CH3* + SiF2*": 1}, "formation_energy_eV": {"reaction": "CH4(g) + SiH4(g) + 2 HF(g) → SiF2CH3* + 3.5 H2(g)", "rev-vdW-DF2": -3.01, "r²SCAN+rVV10": -3.26, "optB88-vdW": -3.18, "RPBE": -2.18, "range": "1.08 eV, 37% of their mean size (0.25 eV without RPBE)", "signs": "agree"}, "in_rev-vdW-DF2": {"bonded": "Si to 1 Si", "bonds_to_the_slab_Å": {"Si5–Si(s)": [2.35]}, "own_bonds_Å": {"C1–H2": 1.1, "C1–H3": 1.1, "C1–H4": 1.1, "C1–Si5": 1.85, "Si5–F6": 1.61, "Si5–F7": 1.61}, "bader_charge_e": -0.02, "bader_charges_e": {"C1": -0.74, "H2": 0.04, "H3": 0.03, "H4": 0.03, "Si5": 2.36, "F6": -0.86, "F7": -0.86}, "work_function_eV": {"clean": 4.74, "with_it": 4.77}, "largest_move_of_a_slab_atom_Å": 0.05, "wavenumbers_cm-1": "27 34 36 116 140 155 156 225 295 369 674 750 764 821 873 1237 1393 1398 2946 3025 3029", "structure_Å": "C1 0.00 0.00 3.24; H2 -0.16 0.09 4.33; H3 0.06 -1.07 2.98; H4 0.96 0.47 2.98; Si5 -1.40 0.82 2.34; F6 -2.79 0.14 2.80; F7 -1.49 2.36 2.80; Si(s) -1.32 0.77 -0.01"}, "run_times": ["a search for a fragment's poses with the learned potential PET-MAD (115 atoms): 1,303 s on 16 vCPUs (Intel Xeon).", "relaxations with a learned potential, and not DFT (115 atoms): 20 s on one shared H100.", "rev-vdW-DF2 relaxation of a slab, 6 runs (108 to 115 atoms): 33 to 240 s each on 16 vCPUs (AMD EPYC, Intel Xeon).", "rev-vdW-DF2 single point on a slab, with a search for lower electronic states, 3 runs (108 to 115 atoms): 26 to 324 s each on 16 vCPUs (AMD EPYC).", "r²SCAN+rVV10 single point on a slab, with a search for lower electronic states, 2 runs (108 to 115 atoms): 128 to 158 s each on 16 vCPUs (AMD EPYC).", "optB88-vdW single point on a slab, with a search for lower electronic states, 2 runs (108 to 115 atoms): 47 to 100 s each on 16 vCPUs (AMD EPYC, Intel Xeon).", "RPBE single point on a slab, with a search for lower electronic states, 2 runs (108 to 115 atoms): 45 to 52 s each on 16 vCPUs (AMD EPYC).", "rev-vdW-DF2 force constants of an adsorbate by finite differences in the DFT code, 2 runs (115 atoms): 818 to 2,082 s each on 16 vCPUs (Intel Xeon)."]}